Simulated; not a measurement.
{"formula": "Nb3Ru5B2", "space_group": "P4/mbm", "property": "surface energy and work function", "of": {"face": "(1 1 0)", "terminations": ["half a plane of Ru, with B at 0.22 Å beneath it as cut", "half a plane of Ru, with Nb2Ru2B2 at 1.40 Å beneath it as cut"]}, "method": {"name": "r²SCAN on a slab", "program": "dft", "known_error": "In our r²SCAN tests, work functions were 0.2 eV too low on average and up to 0.7 (37 faces of 16 crystals), and five elements' mean surface energies within 21% of measurement; compounds' are untested."}, "notes": ["The surface stress is rough: in our test on one face of a metal, it went from 0.8 to 1.9 N/m with the mesh and the thickness.", "The cut leaves half of one plane on each side, and a face that ends in a whole plane can have very different values.", "The cut breaks 30.1 Nb–Ru (2.63 to 2.94 Å), 20.0 Ru–Ru (2.73 to 3.06 Å), 10.0 Nb–B (2.85 Å), 10.0 Ru–B (2.18 to 2.20 Å) and 5.0 Nb–Nb (3.47 Å) bonds per nm², for the two new faces together.", "The slab's two sides differ, so its energy and stress are their means, and any pair of numbers is in the order of the terminations.", "The slab is bare and stoichiometric. A learned potential (PET-OMat) chose its cut and starting positions, from which r²SCAN relaxed it, with its middle held. A reconstruction may have been missed, and no other thickness was tried."], "structure": {"cell": {"a": 9.407, "c": 2.999}, "sites": [["Nb", "2a", 0, 0, 0], ["Nb", "4g", 0.1762, 0.6762, 0], ["Ru", "2c", 0, 0.5, 0.5], ["Ru", "8j", 0.0713, 0.2184, 0.5], ["B", "4g", 0.3786, 0.8786, 0]], "relaxed_in": "r²SCAN", "starting_structure": "a calculated one from the Materials Project", "slab": {"atoms": 80, "thickness_A": 13.3, "surface_cell": {"a": 6.0, "b": 13.3, "gamma": 90.0}}}, "values": {"mean_surface_energy_J_per_m2": 3.03, "work_function_eV": [4.16, 4.14], "mean_tensile_surface_stress_averaged_over_directions_N_per_m": 2.4, "outer_atoms_move_out_from_slab_middle_A": [{"Ru": -0.16}, {"Ru": -0.26}]}, "ground_state": {"method": "r²SCAN", "program": "dft", "energy_above_hull_meV_per_atom": 0, "magnetic_order": "none"}, "notes_on_the_results": {"notes": ["Another cut of this face gives 3.04 J/m², as the mean of its two sides."]}, "run_times": {"this_property": ["The learned potential PET-OMat, first guess at the structure, which DFT may not use (20 atoms): 9 s on 4 vCPUs (AMD EPYC).", "The learned potential PET-OMat, screening and relaxations of candidate slabs, 3 runs (at most 112 atoms): from 53 s (1 face) to 2.5 min (9 faces) on 16 vCPUs (AMD EPYC), summing to 5.3 min.", "r²SCAN relaxation in a fixed cell, 2 runs (cell with vacuum): 1.9 min (40 atoms, 52 k-points, 7 steps) and 3.0 min (60 atoms, 26 k-points, 6 steps) on 16 vCPUs (AMD EPYC).", "r²SCAN relaxation in a fixed cell (40 atoms, 39 k-points, cell with vacuum, 7 steps): 2.5 min on 4 vCPUs (Intel Xeon 6975P-C).", "r²SCAN single point (40 atoms, 114 k-points, cell with vacuum): 6 s on one H100 GPU.", "r²SCAN single point, 3 runs (20 atoms): from 99 s (912 k-points) to 4.4 min (950 k-points) on 4 vCPUs, summing to 8.6 min.", "r²SCAN single point, 2 runs (cell with vacuum): 37 s (40 atoms, 95 k-points) and 98 s (60 atoms, 57 k-points) on 16 vCPUs (AMD EPYC).", "r²SCAN relaxation in a fixed cell, 2 runs (cell with vacuum, 6 steps): 1.9 min (80 atoms, 21 k-points) and 2.8 min (60 atoms, 26 k-points) on 16 vCPUs (AMD EPYC).", "r²SCAN single point, 3 runs: from 42 s (40 atoms, 500 k-points) to 2.9 min (80 atoms, 50 k-points, cell with vacuum) on 16 vCPUs (AMD EPYC), summing to 5.7 min.", "Together these used 6.8 vCPU-hours and 6 s of an H100.", "These runs were for 5 cuts of its faces together."]}}